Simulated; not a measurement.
{"formula": "ZrAu3Al2", "space_group": "P6_3/mmc", "property": "Bader charges", "method": {"name": "r²SCAN, with Bader's analysis of the density", "program": "our DFT code", "known_error": "In our tests on over 100 crystals, our DFT code's and VASP's mean charges of an element differed by 0.01 e in the median, and by about 0.3 e at most, in perchlorates, where our DFT code's match a calculation with all the electrons."}, "notes": ["Sites are numbered by element in the order of the structure's list, and are given only where an element's atoms differ by 0.05 e or more.", "A Bader charge is not an oxidation state: in a salt it's usually smaller, and in an alloy it also counts how the atoms share the space.", "Our own script averages the atoms' charges, and gives any maximum of the density on a bond between two like atoms of a non-metal or metalloid to those atoms.", "Electrons between the atoms, as in an electride, count as an atom's unless the density has a maximum there.", "The values leave out spin–orbit coupling."], "structure": {"cell": {"a": 4.422, "c": 12.433}, "sites": [["Zr", "2b", 0, 0, 0.25], ["Au", "2a", 0, 0, 0], ["Au", "4f", "1/3", "2/3", 0.1344], ["Al", "4f", "1/3", "2/3", 0.5905]], "relaxed_in": "r²SCAN", "starting_structure": "a calculated one from the Alexandria database"}, "values": {"mean_charges_e": {"Zr": 1.7, "Au": -1.7, "Al": 1.7}, "charges_of_unlike_sites_e": {"Au1": -1.2, "Au2": -1.95}, "mean_basin_volumes_Å3": {"Zr": 14.5, "Au": 24.7, "Al": 8.3}}, "ground_state": {"method": "r²SCAN", "program": "our DFT code", "energy_above_hull_meV_per_atom": 49, "magnetic_order": "none"}, "run_times": {"this_property": ["Our DFT code, r²SCAN single point with Bader charges (12 atoms, 484 k-points): 27 s on 4 vCPUs (AMD EPYC)."]}}